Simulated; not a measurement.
{"formula": "KAgPuS3", "space_group": "P2_1/m", "property": "band gap", "method": {"name": "HSE06, without phonons or spin–orbit coupling", "program": "dft", "known_error": "We have no test on such magnets, and in our tests on four magnetic dioxides of actinides HSE06 missed the measured gap by 0.3 eV on average."}, "notes": ["Whether the gap is direct is judged in the zone of the magnetic cell, which is 4 times as large as the crystal's primitive cell and folds its bands.", "Spin–orbit coupling, which is left out, splits a partly filled f shell, and may change this gap markedly.", "The remaining notes are on the crystal's structure and ground state.", "A partly filled 5f shell has several states in r²SCAN, and a calculation can end in one that is up to 0.1 eV per atom above the lowest, with another gap and another ranking of the magnetic orders.", "r²SCAN puts the filled 5f levels of plutonium too high and the empty ones too low, so the real gap may be much wider than r²SCAN's.", "r²SCAN+rVV10 can choose the wrong magnetic order, or give one to a crystal that really has none."], "caution": "The crystal's structure or ground state is in some doubt; see the notes after the results.", "structure": {"cell": {"a": 8.387, "b": 4.101, "c": 9.173, "beta": 105.54}, "sites": [["K", "2e", 0.2118, 0.25, 0.2543], ["Ag", "2e", 0.0784, 0.25, 0.597], ["Pu", "2e", 0.6792, 0.25, 0.1551], ["S", "2e", 0.1213, 0.25, 0.8774], ["S", "2e", 0.54, 0.25, 0.8494], ["S", "2e", 0.7576, 0.25, 0.4547]], "relaxed_in": "r²SCAN+rVV10", "starting_structure": "a calculated one from the Alexandria database"}, "values": {"band_gap_eV": 1.05, "gap_type": "direct", "least_direct_gap_eV": 1.05, "band_gap_with_spin_orbit_eV": null}, "ground_state": {"method": "r²SCAN+rVV10", "program": "dft", "energy_above_hull_meV_per_atom": 38, "band_gap_eV": 0.3, "band_gap_with_spin_orbit_eV": 0.31, "magnetic_order": "antiferromagnetic", "kind_of_order_is_decided_in_this_method": false}, "notes_on_the_results": {"notes": ["HSE06 with spin–orbit coupling isn't set up here for magnets. The change that the coupling makes in r²SCAN+rVV10 would leave a gap of 1.06 eV, but what it does to this partly filled shell there needn't hold in HSE06.", "The remaining notes are on the crystal's structure and ground state.", "The crystal lies 38 meV per atom above another structure of this formula, one built by analogy with a form of KAgNpS₃, in space group Cmcm.", "The ground state's moments on plutonium are the spins alone, without the orbital moments that spin–orbit coupling brings. The real moments on plutonium, and their order, may be quite different, or they may vanish.", "In its magnetic order, a distortion shifts atoms by up to 0.02 Å, which is averaged out in the structure that is given.", "The ground state's band edges weren't searched for again with spin–orbit coupling, so its gap with that may be too wide."]}, "run_times": {"this_property": ["HSE06 single point with band energies (48 atoms, 4 k-points, bands at 9 k-points, spin-polarised): 62 min on 32 vCPUs (Intel Xeon).", "PBEsol+U single point, with its SCF unconverged (48 atoms, 4 k-points, spin-polarised): 3.3 min on 16 vCPUs (Intel Xeon).", "PBEsol+U single point, 2 runs (48 atoms, 4 k-points, spin-polarised): 22 to 23 min each on 16 vCPUs (Intel Xeon).", "PBEsol+U search for the lowest filling of the orbitals (48 atoms, 4 k-points, spin-polarised, light settings): 16 min on 16 vCPUs (AMD EPYC).", "HSE06 single point with band energies, with its SCF unconverged, 2 runs (48 atoms, 4 k-points, bands at 9 k-points, spin-polarised): 11 to 15 min each on 32 vCPUs (Intel Xeon).", "Together these used 64 vCPU-hours."]}}